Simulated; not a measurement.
{"material": "amorphous As₃₄Ge₂₉S₃₇", "family": "infrared chalcogenide glasses", "design": {"base": "As", "second": "S", "second_percent": 37, "third": "Ge", "third_percent": 29, "fourth": null, "fourth_percent": 0}, "nominal_atomic_percent": {"As": 34.0, "Ge": 29.0, "S": 37.0}, "method": "A learned potential (a NEP) cooled 6 melts of about 100 atoms (starting temperature 1200 K) at 0.7 K/ps, under 0.3 GPa, and another, PET-MAD, annealed them. r²SCAN+rVV10 then relaxed each glass's atoms and volume at 0 K. The melts were cooled under a load, which was chosen to bring six trial glasses near their measured densities. So fast a quench leaves more disorder than a real glass has, and the composition may really crystallise or unmix. VASP then calculated the cells in r²SCAN+rVV10 at one k-point, without spin. A cell counts as relaxed if no force is over 0.15 eV/Å. A learned potential proposes how the ions follow a strain or a field, and directions in which it slides are pinned. That can leave one cell's modulus a fifth too high. The moduli are Voigt's averages, an upper bound. Neighbours are counted within 0.4 Å of the sum of their covalent radii but not across four-membered rings, and their means are over the atoms. The mean bond length averages each kind of bond's median. The formation energy is from the elements' crystals and molecules, whose runs had their own cutoff and k-meshes, with no correction. The electrons' responses are plain r²SCAN's. The spectrum is of independent electrons on a finer mesh, with the empty bands raised by HSE06's shift. Tauc's line is fitted where α is 100,000 to 400,000 per cm. The index is at 1550 nm, from that spectrum alone. The index leaves out the defects' absorption, below the Tauc gap or under 0.25 eV in r²SCAN. A nearly gapless cell's index can be a fifth from the others'.", "check_against_measurements": {"summary": "Against measurements on chalcogenide films and glasses, this method's mean error, and its root-mean-square error in a change, were: density 3% low and 4% (32 cases, and 1 with no value); Young's modulus 14% low and 20% (32 cases); index 7% high and 11% (18 cases); dielectric constant κ 4% high and 24% (8 cases, and 2 with no value); Tauc gap 22% low and 29% (27 cases). Over amorphous materials of all sorts, they were 1% high and 2% for 50 bond lengths, and 1% high and 13% for 53 coordination numbers. Between like materials the Tauc gap did no better than predicting no change. There were too few cases to judge dielectric constant κ. No formation energy or thermal conductivity was compared.", "properties": {"density": {"bar": "met", "least_change_taken_as_resolved": "10%"}, "Young's modulus": {"bar": "missed, with an error in a change of 20%, against a bar of 13% and 44% for predicting no change", "least_change_taken_as_resolved": "22%"}, "refractive index": {"bar": "missed, with an error in a change of 11%, against a bar of 3.5% and 22% for predicting no change", "least_change_taken_as_resolved": "13%"}, "mean bond length": {"bar": "missed, with an error in a change of 2.7% among films, against a bar of 2% and 22% for predicting no change", "least_change_taken_as_resolved": "4%"}, "mean coordination number": {"bar": "missed, with an error in a change of 13% (15% among films), against a bar of 10% and 69% for predicting no change", "least_change_taken_as_resolved": "17%"}}, "failed": {"Tauc gap, between like materials": "an error in a change of 29%, against a bar of 9% and 24% for predicting no change"}}, "remarks": ["Tauc's line is fitted to the cells' mean r²SCAN spectrum of independent electrons, raised by that much, where α is 100,000 to 400,000 cm⁻¹."], "density_g_per_cm3": {"mean": 3.822, "standard_error": 0.024, "cells": 6}, "youngs_modulus_gpa": {"mean": 28.875, "standard_error": 1.321, "cells": 6}, "refractive_index": {"mean": 2.913, "standard_error": 0.026, "cells": 4}, "static_dielectric_constant": {"mean": 10.692, "standard_error": 0.29, "cells": 3}, "tauc_gap_ev": {"mean": 1.396, "standard_error": 0.072, "cells": 4}, "mean_coordination": {"mean": 2.903, "standard_error": 0.006, "cells": 6}, "mean_bond_length_angstrom": {"mean": 2.368, "standard_error": 0.002, "cells": 6}, "formation_energy_ev_per_atom": {"mean": -0.093, "standard_error": 0.006, "cells": 6}, "reuss_lower_bound_on_youngs_modulus_gpa": 27.06, "neighbours": {"As": {"As": {"number": 1.951, "median_distance_angstrom": 2.495}, "Ge": {"number": 0.828, "median_distance_angstrom": 2.479}, "S": {"number": 0.25, "median_distance_angstrom": 2.265}}, "Ge": {"As": {"number": 0.971, "median_distance_angstrom": 2.479}, "Ge": {"number": 0.437, "median_distance_angstrom": 2.534}, "S": {"number": 2.379, "median_distance_angstrom": 2.259}}, "S": {"As": {"number": 0.23, "median_distance_angstrom": 2.265}, "Ge": {"number": 1.865, "median_distance_angstrom": 2.259}}}, "spectrum": {"note": "Near and below the gap it includes the defect states that so fast a quench leaves.", "photon_energy_ev": [0.4, 0.9, 1.4, 1.9, 2.4, 2.9, 3.4, 3.9, 4.4], "epsilon_2": [0.0, 0.053, 0.502, 1.875, 3.958, 6.313, 7.587, 8.53, 9.493]}, "notes_on_the_results": {"remarks": ["Cell 4 gave no response to a field. Its Born charges missed their sum rule by over 0.1 e an atom, as a stalled run's can, and it is left out.", "HSE06's highest filled and lowest empty levels at Γ, which may be a defect's, lie 1.47, 1.36, 1.07, 0.97 eV apart in the cells. It puts the six levels on each side of the gap 0.44 eV further apart, on average, than r²SCAN does.", "The cells' own indices are 2.950, 2.854, 2.883, 2.964, and those cells' mean density is 3.801 g/cm³."]}, "run_times": ["melt and quench on a learned NEP in LAMMPS, and an anneal on PET-MAD-S 1.6, 6 runs (100 atoms): 1,339 to 1,378 s each on 4 vCPUs (AMD EPYC).", "r²SCAN+rVV10 relaxation in VASP, 6 runs (100 atoms): 343 to 1,715 s each on 16 vCPUs (AMD EPYC).", "r²SCAN response to a field in VASP, 4 runs (100 atoms): 1,005 to 1,163 s each on 16 vCPUs (Intel Xeon).", "r²SCAN+rVV10 force constants in VASP, 3 runs (100 atoms): 422 to 661 s each on 16 vCPUs (AMD EPYC, Intel Xeon).", "r²SCAN+rVV10 elastic constants in VASP, 6 runs (100 atoms): 842 to 1,110 s each on 16 vCPUs (AMD EPYC, Intel Xeon).", "HSE06 levels in VASP, 4 runs (100 atoms): 125 to 186 s each on 16 vCPUs (AMD EPYC, Intel Xeon).", "r²SCAN optical spectrum in VASP, 4 runs (100 atoms): 365 to 650 s each on 16 vCPUs (AMD EPYC, Intel Xeon)."]}